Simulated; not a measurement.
{"formula": "PbBi2Se4", "space_group": "R-3m", "property": "orbital make-up of the electronic states", "method": {"name": "r²SCAN+rVV10, with Löwdin's projections of the states", "program": "our DFT code", "known_error": "In our tests on 61 crystals, our DFT code and VASP agreed within 0.05 eV on a centre and 1 point on a share nine times in ten, but another choice of orbitals often changes a share by 10 to 60% of itself, and typically moves a centre by 0.1 eV, or by 0.3 for an early metal's d and 0.7 for a metal's p."}, "notes": ["Our DFT code projects the states on free atoms' orbitals, made orthogonal by Löwdin's method, and our own script averages over energy, so counts and shares are approximate.", "A shell's centre is the mean energy of the middle 80% of its filled states, over all its element's atoms, and its marks are the means around their 10% and 90% points. Its count includes its share of the bonds, so a formally empty shell has one too.", "Energies are from the valence-band top, and states are counted down to −17 eV. A shell may have gaps between its marks, so its centre is a mean and needn't be a level. Weight in a distant band can pull a mark far out, and the centre too.", "The shares of the highest filled and the lowest empty state are means over any states that are degenerate with them. Those within 0.3 eV can differ, since a flatter band nearby can outweigh that state.", "The rest of the states lies in shells that aren't named, such as most elements' outer s, or in no orbital, as between the atoms.", "These states are calculated without spin–orbit coupling, which would split Bi 6p, Pb 6p and Se 4p, and could mix or swap the make-up of the band edges.", "The remaining notes are on the crystal's structure and ground state.", "The ground state's two gaps alone don't show whether spin–orbit coupling has inverted the bands.", "Without spin–orbit coupling, the gap in r²SCAN+rVV10 of a compound of Pb, Bi or Po can be far wider than the real one, as it is in PbTe and Bi₂Te₃.", "With spin–orbit coupling a gap in r²SCAN+rVV10 is usually too narrow, unless the bands are inverted, so it needn't be nearer the real one than the gap without."], "values": {"filled_shells": {"Pb 6s": {"electrons_per_atom": 1.9, "centre_eV": -7.38, "lower_mark_eV": -9.6, "upper_mark_eV": -1.5}, "Pb 6p": {"electrons_per_atom": 1.6, "centre_eV": null, "lower_mark_eV": null, "upper_mark_eV": -1.6}, "Bi 6s": {"electrons_per_atom": 2.0, "centre_eV": -10.46, "lower_mark_eV": -13.7, "upper_mark_eV": -4.0}, "Bi 6p": {"electrons_per_atom": 2.3, "centre_eV": null, "lower_mark_eV": null, "upper_mark_eV": -1.9}, "Se 4p": {"electrons_per_atom": 4.5, "centre_eV": -2.41, "lower_mark_eV": -5.2, "upper_mark_eV": -0.8}}, "shares_within_0.3_eV_of_the_valence_band_top_percent": {"Se 4p": 80, "Bi 6s": 9, "Bi 6p": 3, "Pb 6s": 3, "Pb 6p": 1, "the rest": 3}, "shares_within_0.3_eV_of_the_conduction_band_bottom_percent": {"Bi 6p": 49, "Pb 6p": 19, "Se 4p": 11, "Bi 6s": 1, "the rest": 20}, "shares_of_the_highest_filled_state_percent": {"Se 4p": 83, "Bi 6s": 11, "Pb 6s": 2, "the rest": 3}, "shares_of_the_lowest_empty_state_percent": {"Bi 6p": 52, "Pb 6p": 22, "Se 4p": 2, "the rest": 24}}, "structure": {"cell": {"a": 4.193, "c": 39.977}, "sites": [["Pb", "3a", 0, 0, 0], ["Bi", "6c", 0, 0, 0.4275], ["Se", "6c", 0, 0, 0.1321], ["Se", "6c", 0, 0, 0.2872]], "relaxed_in": "r²SCAN+rVV10", "starting_structure": "a calculated one from the Materials Project"}, "ground_state": {"method": "r²SCAN+rVV10", "program": "our DFT code", "energy_above_hull_meV_per_atom": 1, "magnetic_order": "none"}, "notes_on_the_results": {"notes": ["Part of Pb 6p lies far down, among the s bands, which pull its lower mark down to −12.8 eV, and can pull its centre too, which comes out at −4.07 eV, so neither is given as a value.", "Part of Bi 6p lies far down, among the s bands, which pull its lower mark down to −10.7 eV, and can pull its centre too, which comes out at −3.92 eV, so neither is given as a value."]}, "run_times": {"this_property": ["Our DFT code, r²SCAN+rVV10 single point with density of states (7 atoms, 8×8×8 k-mesh, 15×15×15 k-mesh for the density of states): 19 s on 16 vCPUs (AMD EPYC)."]}}